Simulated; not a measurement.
{"formula": "CsC2N5", "space_group": "C2/c", "property": "Seebeck coefficient against doping and temperature", "of": {"carriers": "electrons"}, "method": {"name": "Boltzmann equation at a constant relaxation time, on HSE06's bands with spin–orbit coupling, as our own script fitted them to its levels and r²SCAN's", "program": "The DFT code and BoltzTraP2 26.3.1", "known_error": "In our only tests with gaps over 1 eV in r²SCAN, on three oxides and TiCoSb, whose gaps reach 2.2 eV, it fell short of all 14 measured coefficients, typically by a third."}, "notes": ["BoltzTraP2 interpolated the bands from 121 k-points that symmetry leaves distinct, and misses further points near the edges by about 1 meV.", "Each mass is that of one parabolic band with as many electrons and the same conductivity or Seebeck coefficient.", "The values without an axis are for grains of all orientations side by side. In so low a symmetry the axes are the conductivity's principal ones, which are found anew at each doping and temperature.", "While one sign of carrier conducts, the coefficient depends on how the relaxation time changes with energy, and not on its length. The second set of values has scattering in proportion to the density of states, which in doped crystals missed measurements by more, nearly always falling short, and sometimes had the wrong sign.", "The highest power factor is sought among the dopings of 10¹⁷ to 10²¹ per cm³ that give the coefficient the carriers' own sign, and leave the Fermi level within 0.5 eV of the gap.", "Doping only moves the Fermi level in the static crystal's bands, which is crude at 10²¹ per cm³. Phonon drag and polarons are left out, and whether the crystal can be so doped or so heated isn't calculated.", "The remaining notes are on the crystal's structure and ground state.", "The gap in r²SCAN is typically 20 to 30% too narrow, by our tests."], "caution": "Some of these results are doubtful; see the notes after them.", "structure": {"cell": {"a": 8.424, "b": 11.095, "c": 6.908, "beta": 120.76}, "sites": [["Cs", "4e", 0, 0.1122, 0.25], ["C", "4e", 0, 0.5779, 0.25], ["C", "4e", 0, 0.7052, 0.25], ["N", "4e", 0, 0.8095, 0.25], ["N", "8f", 0.0871, 0.3981, 0.2758], ["N", "8f", 0.147, 0.4894, 0.7937]], "relaxed_in": "r²SCAN", "starting_structure": "a measured one from the Crystallography Open Database"}, "values": {"net_doping_per_cm3": [1e+18, 1e+19, 1e+20, 1e+21], "seebeck_coefficient_microvolt_per_K": {"300 K": [-690, -491, -294, -109], "600 K": [-750, -552, -354, -156], "900 K": [-783, -584, -386, -188]}, "seebeck_coefficient_with_scattering_by_density_of_states_microvolt_per_K": {"300 K": [-648, -450, -253, -69], "600 K": [-724, -526, -328, -140], "900 K": [-778, -580, -382, -193]}, "seebeck_coefficient_by_axis_microvolt_per_K": {"best conducting": {"300 K": [-680, -481, -284, -116], "600 K": [-763, -564, -367, -176], "900 K": [-806, -608, -410, -215]}, "second": {"300 K": [-688, -490, -293, -95], "600 K": [-730, -532, -333, -131], "900 K": [-754, -555, -357, -154]}, "third": {"300 K": [-730, -531, -332, -129], "600 K": [-766, -568, -368, -158], "900 K": [-777, -578, -379, -171]}}, "conductivity_over_relaxation_time_1e18_per_ohm_m_s": {"300 K": [0.0066, 0.066, 0.65, 5.6], "600 K": [0.0048, 0.048, 0.47, 4.1], "900 K": [0.0037, 0.037, 0.36, 3.3]}, "conductivity_over_relaxation_time_by_axis_1e18_per_ohm_m_s": {"best conducting": {"300 K": [0.0088, 0.088, 0.86, 7.2], "600 K": [0.0062, 0.062, 0.62, 5.7], "900 K": [0.0052, 0.052, 0.52, 4.9]}, "second": {"300 K": [0.0083, 0.083, 0.82, 7.0], "600 K": [0.0057, 0.057, 0.56, 4.6], "900 K": [0.0039, 0.039, 0.38, 3.2]}, "third": {"300 K": [0.0026, 0.026, 0.26, 2.7], "600 K": [0.0024, 0.024, 0.23, 2.1], "900 K": [0.0019, 0.019, 0.18, 1.6]}}, "fermi_level_above_the_conduction_band_bottom_eV": {"300 K": [-0.15, -0.09, -0.03, 0.06], "600 K": [-0.35, -0.24, -0.12, 0.02], "900 K": [-0.58, -0.4, -0.22, -0.02]}, "conductivity_mass_in_electron_masses": {"300 K": [4.3, 4.3, 4.3, 5.0], "600 K": [5.9, 5.9, 6.0, 6.9], "900 K": [7.7, 7.7, 7.8, 8.6]}, "seebeck_mass_in_electron_masses": {"300 K": [4.6, 4.6, 4.5, 4.0], "600 K": [3.7, 3.7, 3.6, 3.2], "900 K": [3.1, 3.1, 3.1, 2.9]}, "highest_power_factor_over_relaxation_time_1e10_W_per_m_K2_s": {"300 K": 8.0, "600 K": 10, "900 K": 12}, "doping_at_that_power_factor_per_cm3": {"300 K": 4e+20, "600 K": 7e+20, "900 K": 9e+20}, "seebeck_coefficient_at_that_power_factor_microvolt_per_K": {"300 K": -171, "600 K": -189, "900 K": -194}, "gap_of_these_bands_eV": 5.59}, "ground_state": {"method": "r²SCAN", "program": "dft", "energy_above_hull_meV_per_atom": 246, "magnetic_order": "none"}, "notes_on_the_results": {"notes": ["The bands are r²SCAN's, corrected by a fit to HSE06's own levels at 89 k-points. Near the edges the fit misses a point that is left out of it by about 25 meV, on average.", "The bands have a gap of 5.59 eV, against a gap of 4.69 eV in r²SCAN with spin–orbit coupling.", "Within 0.3 eV of their bottom, the conduction bands have minima at Γ (one valley). Near the valence band's top the fit misses one of HSE06's own levels by 41 meV."]}, "run_times": {"this_property": ["r²SCAN+SOC single point with band energies, 4 runs (16 atoms, 36 k-points): from 7 s (bands at 8 k-points) to 22 s (bands at 65 k-points) on 16 vCPUs (AMD EPYC), summing to 66 s.", "Gaussian-process model of a hybrid's correction to the bands, 5 runs: 1 to 4 s each on 4 vCPUs (Intel Xeon), summing to 12 s.", "HSE06+SOC single point with band energies, 4 runs (16 atoms, 16 k-points, light settings): from 86 s (bands at 24 k-points) to 95 s (bands at 19 k-points) on 16 vCPUs (AMD EPYC), summing to 6.0 min.", "BoltzTraP2, band interpolation and Boltzmann transport (16 atoms, 13 bands, 121 irreducible k-points): 4 s on 4 vCPUs (Intel Xeon).", "BoltzTraP2, band interpolation and search for valleys (16 atoms, 13 bands, 121 irreducible k-points): 2 s on 4 vCPUs (Intel Xeon).", "Together these used 1.9 vCPU-hours."]}}